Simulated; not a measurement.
{"formula": "Hf3Mn4Si4", "space_group": "Immm", "property": "electric field gradients and quadrupole couplings", "method": {"name": "r²SCAN", "program": "dft", "known_error": "In our tests on 74 crystals, none a known magnet or with a U, 83 quadrupole couplings lay typically 10% from the measured ones, but small ones can be far off, and in four salts with nearly degenerate d orbitals Fe's Mössbauer splittings were mostly 1.6 to 3 times too large."}, "notes": ["The gradients are for atoms at rest. Vzz is the tensor's principal value of largest size. A coupling is the size of eQVzz/h, for the isotope's tabulated quadrupole moment Q (Stone, IAEA, INDC(NDS)-0833, 2021). A site's number counts its element's sites in the structure's order.", "Spin–orbit coupling is left out, which can move the gradients at and beside Hf. In our tests it moved some heavy elements' by next to nothing, and Bi's in Bi₂Se₃ by over half.", "The gradients are those of the magnetic state, whose order, uneven filling of the orbitals or slight distortion can give a site a gradient or an asymmetry that the structure's symmetry forbids. Where it makes a site's atoms differ, the largest is given. An NQR line leaves out the hyperfine field of that order, which would split it.", "The remaining notes are on the crystal's structure and ground state.", "r²SCAN can give a metal moments that are too large, or that the real one lacks, and can choose the wrong order."], "caution": "Some of these results are doubtful; see the notes after them.", "values": {"sites": {"Hf1": {"Vzz_1e21_V_per_m2": 9.94, "asymmetry": 0.83, "isotope": "177Hf", "quadrupole_coupling_size_MHz": 810, "highest_NQR_line_MHz": 161}, "Hf2": {"Vzz_1e21_V_per_m2": -12.3, "asymmetry": 0.31, "isotope": "177Hf", "quadrupole_coupling_size_MHz": 1001, "highest_NQR_line_MHz": 212}, "Mn": {"Vzz_1e21_V_per_m2": -3.57, "asymmetry": 0.05, "Vzz_axis": "at 43° to its shortest bond (to Si)", "isotope": "55Mn", "quadrupole_coupling_size_MHz": 28.5, "highest_NQR_line_MHz": 8.54}, "Si1": {"Vzz_1e21_V_per_m2": 2.96, "asymmetry": 0.99}, "Si2": {"Vzz_1e21_V_per_m2": -2.5, "asymmetry": 0.14}}}, "structure": {"cell": {"a": 3.814, "b": 6.714, "c": 12.969}, "sites": [["Hf", "2a", 0, 0, 0], ["Hf", "4j", 0.5, 0, 0.3763], ["Mn", "8l", 0, 0.3066, 0.3264], ["Si", "4h", 0, 0.1883, 0.5], ["Si", "4i", 0, 0, 0.22]], "relaxed_in": "r²SCAN", "starting_structure": "a calculated one from the Alexandria database"}, "ground_state": {"method": "r²SCAN", "program": "dft", "energy_above_hull_meV_per_atom": 49, "magnetic_order": "antiferromagnetic"}, "notes_on_the_results": {"notes": ["Among the atoms of Mn, Vzz lies along 2 different directions.", "By Löwdin's projections, Mn's d orbitals hold 5.81 electrons, and dxy + dx²−y² − (dxz + dyz)/2 − dz² is −0.10, with z along the axis of Vzz. These counts move charge from anions to cations, so they compare only between sites with like neighbours, and to about 0.03 electron. A positive imbalance makes Vzz more positive, but uneven p orbitals, which aren't counted, often outweigh it.", "At Hf1, Hf2, Si1 and Si2, a coarser mesh of k-points may change the gradient by up to a quarter, or by 0.04 × 10²¹ V/m² where it is small.", "Where the asymmetry is near 1, Vzz's sign and axis say little.", "The remaining notes are on the crystal's structure and ground state.", "Against the structure on which the magnetic orders were first compared, the lowest one's relaxation strains the crystal by up to 2.7% and shifts atoms by up to 0.04 Å."]}, "run_times": {"this_property": ["r²SCAN single point with electric field gradients, 2 runs (22 atoms, spin-polarised): 45 s (270 k-points) and 78 s (576 k-points) on 16 vCPUs (AMD EPYC).", "r²SCAN single point (22 atoms, 270 k-points, spin-polarised): 58 s on 16 vCPUs (AMD EPYC).", "Together these used 48 vCPU-minutes."]}}